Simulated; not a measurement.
{"material": "GaN with Zn on 25% of the cation sites and Zr on 25% of the cation sites, stress-free", "wanted": "its permittivity, stiffness and piezoelectric constants", "series": ["GaN with 12 X on cation sites and 12 Zr on cation sites, in a cell of 48 formula units, stress-free: the element X changes", "GaN with 12 Zn on cation sites and 12 X on cation sites, in a cell of 48 formula units, stress-free: the element X changes", "GaN with n Zn on cation sites and n Zr on cation sites, in a cell of 48 formula units, stress-free: the number n changes"], "method": "Plane-wave PAW DFT in our DFT code, at 0 K, in a neutral periodic cell of 48 formula units, Ga24Zn12Zr12N48, with a smooth cutoff centred at 570 eV (510 in HSE06). Structures were searched with the learned potential PET-MAD, and relaxed on the forces of r²SCAN+rVV10. The cations are in one fixed quasi-random arrangement. The cell's a and c are relaxed, and it keeps its hexagonal shape. Values in r²SCAN, PBEsol, LDA and HSE06 are each relaxed again in that functional, on its own lattice. Gaps are between the last filled and the first empty level on four k-points that include Γ, after a search for lower electronic states. Optical permittivities and Born charges are by perturbation theory, on k-points that our DFT code refines. The ions' harmonic response, the stiffness and the Berry phases are by finite differences on a shifted 2×2×2 k-mesh, and in HSE06 on those four points.", "definitions": "Permittivities are relative and at fixed strain, stiffnesses are at fixed field, and piezoelectric constants are the proper ones. All are those of one domain, with no part from moving walls, hopping defects or a change of phase. Axis 3 is c, from a cation to the anion that it bonds along c, and the tensors are averaged about it. d33f = e33/C33 and e31f = e31 − e33·C13/C33 are a clamped film's, kt² = e33²/(e33² + ε₀·ε33·C33), and the sound speed is the longitudinal one at open circuit. The effective polar frequency is that at which one vibration with all the Born charges' strength would give the ions' part of the permittivity. The shifts are means along axis 3, for a field or a strain along it, and linearity is tested only there. Coordinations are Hoppe's effective ones.", "known_errors": ["Mean errors of r²SCAN+rVV10 against measurements at room temperature, with marks that were set beforehand: undoped wurtzites' stiffness, 5% on 15 values (mark 10%); undoped wurtzites' piezoelectric constants, 17% on 6 values (mark 20%); undoped wurtzites' static permittivity, 8% on 5 values (mark 15%); d33 in wurtzite alloys other than AlScN, 57% on 4 values (mark 30%), which misses; their gain in d33, 37% on 6 changes with doping (mark 50%); wurtzites' optical permittivity, 12% on 11 values (mark 10%) and 37% on 5 changes with doping (mark 50%), which misses.", "For GaN alone, the sizes were off by these amounts: static permittivity +0 to +1% (2 values); stiffness −2 to +5% (5 values); optical permittivity +1% (1 value).", "Most alloys' measured values are films' or resonators', and laboratories differ by up to about half, so that error may not all be the method's. Strained films, GaN's piezoelectric constants and hosts other than AlN, GaN and ZnO weren't checked against measurements.", "Against denser k-meshes, in three alloys, the semilocal permittivities, stiffnesses and e33 moved by 0.2% at most, and the shears' e by under 2%.", "In 8 polar cells VASP, along our DFT code's patterns of shifts, differed on average by 12.6% in the ions' part of ε33, 1.2% in e33 and 0.3% in C33.", "In 12 nitride alloys, the standard deviation between two or three quasi-random arrangements was 0 to 8% in e33, 1 to 12% in d33f and 0 to 5% in ε33."], "phases": {"wurtzite": {"static_permittivity_33": {"r²SCAN+rVV10": 19.99, "r²SCAN": 20.12, "PBEsol": 24.59, "LDA": 22.99, "HSE06": 20.65}, "static_permittivity_11": {"r²SCAN+rVV10": 11.99, "r²SCAN": 12.08, "PBEsol": 12.71, "LDA": 12.38, "HSE06": 11.57}, "optical_permittivity_33": {"r²SCAN+rVV10": 6.52, "r²SCAN": 6.48, "PBEsol": 7.22, "LDA": 7.13, "HSE06": 5.95}, "optical_permittivity_11": {"r²SCAN+rVV10": 6.39, "r²SCAN": 6.34, "PBEsol": 7.04, "LDA": 6.97, "HSE06": 5.83}, "e33_C_per_m2": {"r²SCAN+rVV10": 2.74, "r²SCAN": 2.63, "PBEsol": 2.89, "LDA": 3.04, "HSE06": 2.63}, "e31_C_per_m2": {"r²SCAN+rVV10": -0.57, "r²SCAN": -0.53, "PBEsol": -0.64, "LDA": -0.6, "HSE06": -0.52}, "e15_C_per_m2": {"r²SCAN+rVV10": -0.28, "r²SCAN": -0.25, "PBEsol": -0.27, "LDA": -0.29, "HSE06": -0.24}, "d33_pm_per_V": {"r²SCAN+rVV10": 23.7, "r²SCAN": 21.9, "PBEsol": 28.2, "LDA": 27.8, "HSE06": 21.6}, "d31_pm_per_V": {"r²SCAN+rVV10": -8.5, "r²SCAN": -7.9, "PBEsol": -10.2, "LDA": -9.8, "HSE06": -7.6}, "d15_pm_per_V": {"r²SCAN+rVV10": -4.1, "r²SCAN": -3.6, "PBEsol": -4.2, "LDA": -4.3, "HSE06": -3.3}, "d33f_pm_per_V": {"r²SCAN+rVV10": 13.51, "r²SCAN": 12.88, "PBEsol": 15.53, "LDA": 15.46, "HSE06": 12.98}, "e31f_C_per_m2": {"r²SCAN+rVV10": -2.2, "r²SCAN": -2.03, "PBEsol": -2.44, "LDA": -2.52, "HSE06": -2.01}, "thickness_coupling_kt2_percent": {"r²SCAN+rVV10": 17.3, "r²SCAN": 16.0, "PBEsol": 17.1, "LDA": 18.8, "HSE06": 15.7}, "C33_GPa": {"r²SCAN+rVV10": 203, "r²SCAN": 204, "PBEsol": 186, "LDA": 197, "HSE06": 203}, "C11_GPa": {"r²SCAN+rVV10": 264, "r²SCAN": 261, "PBEsol": 252, "LDA": 269, "HSE06": 266}, "C12_GPa": {"r²SCAN+rVV10": 137, "r²SCAN": 132, "PBEsol": 131, "LDA": 143, "HSE06": 132}, "C13_GPa": {"r²SCAN+rVV10": 121, "r²SCAN": 117, "PBEsol": 116, "LDA": 124, "HSE06": 115}, "C44_GPa": {"r²SCAN+rVV10": 70, "r²SCAN": 70, "PBEsol": 65, "LDA": 69, "HSE06": 74}, "sound_speed_along_c_km_per_s": {"r²SCAN+rVV10": 6.45, "r²SCAN": 6.44, "PBEsol": 6.17, "LDA": 6.32, "HSE06": 6.41}, "gap_eV": {"r²SCAN+rVV10": 1.8, "r²SCAN": 1.82, "PBEsol": 1.42, "LDA": 1.55, "HSE06": 2.64}, "lattice_constants_A": {"r²SCAN+rVV10": [3.318, 5.197], "r²SCAN": [3.325, 5.217], "PBEsol": [3.317, 5.193], "LDA": [3.289, 5.133], "HSE06": [3.328, 5.208]}, "what_explains_them_in_r²SCAN+rVV10": {"c_over_a": 1.566, "mean_u": 0.3884, "least_and_most_buckling_of_a_column_A": [0.36, 0.68], "volume_per_cation_site_A3": 24.78, "density_g_per_cm3": 5.899, "by_element": {"Ga": {"coordination": 3.9, "bond_A": 1.954, "bader_charge_e": 1.64, "born_charge_11_33_e": [2.77, 2.86], "shift_against_N_pm_per_MV_per_cm": 0.39, "shift_against_N_pm_per_percent_of_strain": 1.04}, "Zn": {"coordination": 3.9, "bond_A": 2.036, "bader_charge_e": 1.1, "born_charge_11_33_e": [1.94, 2.03], "shift_against_N_pm_per_MV_per_cm": 0.51, "shift_against_N_pm_per_percent_of_strain": 1.17}, "Zr": {"coordination": 3.9, "bond_A": 2.072, "bader_charge_e": 2.3, "born_charge_11_33_e": [3.95, 4.44], "shift_against_N_pm_per_MV_per_cm": 0.9, "shift_against_N_pm_per_percent_of_strain": 3.24}, "N": {"coordination": 3.9, "bond_A": 2.002, "bader_charge_e": -1.67, "born_charge_11_33_e": [-2.86, -3.05]}}, "largest_shear_stress_that_the_held_shape_leaves_GPa": 0.4, "effective_polar_frequency_11_33_per_cm": [505, 346], "ions'_part_of_the_permittivity_33": {"linear": 13.47, "between fields of ±1 MV/cm": 13.6}, "with_the_ions_clamped": {"e33_C_per_m2": -0.91, "C33_GPa": 369}, "ions'_part_of_e33_C_per_m2": {"linear": 3.65, "between strains of ±0.5%": 3.65}}}}, "changes": {"from": "GaN, stress-free", "the wurtzite phase's static permittivity along c": {"r²SCAN+rVV10": 9.45, "r²SCAN": 9.49, "PBEsol": 13.4, "LDA": 12.29, "HSE06": 10.37, "methods_agree_on_the_sign": "yes"}, "the wurtzite phase's e33, in C/m²": {"r²SCAN+rVV10": 1.95, "r²SCAN": 1.9, "PBEsol": 2.14, "LDA": 2.23, "HSE06": 1.86, "methods_agree_on_the_sign": "yes"}, "the wurtzite phase's d33 with its plane clamped, in pm/V": {"r²SCAN+rVV10": 11.55, "r²SCAN": 11.06, "PBEsol": 13.57, "LDA": 13.48, "HSE06": 11.06, "methods_agree_on_the_sign": "yes"}, "the wurtzite phase's thickness coupling kt², in %": {"r²SCAN+rVV10": 15.7, "r²SCAN": 14.6, "PBEsol": 15.6, "LDA": 17.1, "HSE06": 14.1, "methods_agree_on_the_sign": "yes"}, "the wurtzite phase's C33, in GPa": {"r²SCAN+rVV10": -201, "r²SCAN": -195, "PBEsol": -196, "LDA": -212, "HSE06": -198, "methods_agree_on_the_sign": "yes"}}, "r²SCAN+rVV10_structure_of_the_wurtzite_phase": {"cell_A": [[9.955, 0.0, 0.0], [0.0, 11.495, 0.0], [0.0, 0.0, 10.394]], "fractional_positions": {"Ga": "0.9969 0.0098 0.0075; 0.1651 0.2436 0.0026; 0.9995 0.0091 0.5020; 0.1616 0.2459 0.5030; 0.0046 0.1718 0.7518; 0.1721 0.4081 0.7482; 0.9987 0.6669 0.2563; 0.9969 0.4940 0.5128; 0.9962 0.6596 0.7457; 0.3264 0.1666 0.2527; 0.5021 0.4059 0.2521; 0.4994 0.2437 0.5139; 0.4987 0.9250 0.2516; 0.4947 0.9382 0.7548; 0.8362 0.2434 0.9926; 0.6698 0.0016 0.5015; 0.8371 0.2446 0.5097; 0.6685 0.1692 0.7499; 0.8288 0.4111 0.7497; 0.6641 0.4937 0.9954; 0.8428 0.9180 0.2562; 0.6706 0.4921 0.5099; 0.8334 0.7480 0.5006; 0.6782 0.6555 0.7577", "Zn": "0.0101 0.1613 0.2531; 0.1677 0.4044 0.2513; 0.1649 0.9319 0.2515; 0.1709 0.9325 0.7532; 0.3299 0.0068 0.0071; 0.3291 0.0112 0.4987; 0.3275 0.1609 0.7450; 0.4981 0.4176 0.7485; 0.3315 0.4918 0.0054; 0.3249 0.6586 0.7570; 0.6733 0.9979 0.0018; 0.8341 0.7570 0.0037", "Zr": "0.0034 0.4962 0.9881; 0.1504 0.7665 0.9888; 0.1609 0.7600 0.5074; 0.4933 0.2498 0.9773; 0.5040 0.7581 0.9655; 0.3307 0.6684 0.2227; 0.3317 0.4912 0.4878; 0.5035 0.7568 0.5209; 0.6675 0.1591 0.2445; 0.8421 0.4105 0.2526; 0.6704 0.6684 0.2411; 0.8377 0.9177 0.7489", "N": "0.9917 0.9994 0.1910; 0.1702 0.2450 0.1868; 0.9960 0.1692 0.4465; 0.1515 0.4128 0.4477; 0.9979 0.0130 0.6890; 0.1604 0.2517 0.6880; 0.9989 0.1702 0.9396; 0.1711 0.4068 0.9361; 0.0024 0.5078 0.1884; 0.1513 0.7498 0.1934; 0.9914 0.6584 0.4458; 0.1546 0.9239 0.4468; 0.9979 0.4939 0.7017; 0.1569 0.7481 0.7053; 0.9895 0.6649 0.9314; 0.1569 0.9346 0.9455; 0.3416 0.0047 0.2023; 0.4959 0.2490 0.1861; 0.3333 0.1818 0.4402; 0.5167 0.4070 0.4417; 0.3376 0.9944 0.6849; 0.5069 0.2475 0.6990; 0.3208 0.1689 0.9397; 0.5013 0.4256 0.9447; 0.3425 0.4936 0.2171; 0.5062 0.7618 0.1798; 0.3372 0.6739 0.4365; 0.5137 0.9161 0.4407; 0.3252 0.4978 0.6834; 0.5100 0.7494 0.7242; 0.3244 0.6684 0.9739; 0.5016 0.9304 0.9378; 0.6723 0.9872 0.1998; 0.8352 0.2474 0.1822; 0.6697 0.1659 0.4465; 0.8343 0.4124 0.4526; 0.6633 0.0059 0.6889; 0.8336 0.2498 0.6956; 0.6762 0.1654 0.9404; 0.8253 0.4087 0.9419; 0.6652 0.4917 0.1897; 0.8423 0.7529 0.2023; 0.6687 0.6609 0.4449; 0.8349 0.9145 0.4503; 0.6737 0.4998 0.6931; 0.8333 0.7393 0.6876; 0.6784 0.6560 0.9481; 0.8429 0.9201 0.9415"}}, "run_times": ["one phase's search with PET-MAD, and its r²SCAN+rVV10 relaxations in our DFT code, 2 runs (96 atoms): 200 to 288 s each on 4 vCPUs (AMD EPYC).", "r²SCAN+rVV10 relaxations and responses to fields and strains, for 1 phase, in our DFT code (96 atoms): 130 s on one H200.", "the phases relaxed again in r²SCAN, in our DFT code, with steps from PET-MAD (96 atoms): 70 s on 4 vCPUs (AMD EPYC).", "r²SCAN relaxations and responses to fields and strains, for 1 phase, in our DFT code (96 atoms): 93 s on one H200.", "the phases relaxed again in PBEsol, in our DFT code, with steps from PET-MAD (96 atoms): 53 s on 4 vCPUs (AMD EPYC).", "PBEsol relaxations and responses to fields and strains, for 1 phase, in our DFT code (96 atoms): 83 s on one H200.", "the phases relaxed again in LDA, in our DFT code, with steps from PET-MAD (96 atoms): 84 s on 4 vCPUs (AMD EPYC).", "LDA relaxations and responses to fields and strains, for 1 phase, in our DFT code (96 atoms): 72 s on one H200.", "HSE06 relaxations and responses to fields and strains, for 1 phase, in our DFT code (96 atoms): 226 s on one H200."]}